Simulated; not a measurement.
{"formula": "C8H14O4", "space_group": "P1", "property": "electric field gradients and quadrupole couplings", "method": {"name": "r²SCAN+rVV10", "program": "dft", "known_error": "In our tests on 74 crystals, 83 quadrupole couplings of various elements lay typically 10% from the measured ones, and within 25% four times in five, though small ones can be far off."}, "notes": ["The gradients are for atoms at rest. Vzz is the tensor's principal value of largest size. A coupling is the size of eQVzz/h, for the isotope's tabulated quadrupole moment Q (Stone, IAEA, INDC(NDS)-0833, 2021). A site's number counts its element's sites in the structure's order.", "Our tests had no ²H. Where water or a CH₃, NH₃ or NH₄ group turns, a measured coupling is an average, and can be far smaller.", "The remaining notes are on the crystal's structure and ground state.", "In a crystal of molecules, the gap in r²SCAN+rVV10 was typically 35 to 45% narrower than by G₀W₀ in our tests."], "caution": "Some of these results are doubtful; see the notes after them.", "structure": {"cell": {"a": 5.622, "b": 6.106, "c": 6.42, "alpha": 93.11, "beta": 93.82, "gamma": 109.59}, "sites": [["C", "1a", 0, 0, 0], ["C", "1a", -0.0213, 0.8463, 0.1834], ["C", "1a", 0.1038, 0.2557, 0.0845], ["C", "1a", 0.2351, 0.899, 0.3076], ["C", "1a", 0.3637, 0.314, 0.2054], ["C", "1a", 0.3573, 0.1564, 0.3821], ["C", "1a", 0.6467, 0.7005, 0.7637], ["C", "1a", 0.7477, 0.9448, 0.8691], ["H", "1a", 0.1142, 0.3678, 0.9557], ["H", "1a", 0.1144, 0.8014, 0.8106], ["H", "1a", 0.2053, 0.1172, 0.6559], ["H", "1a", 0.2153, 0.7937, 0.4418], ["H", "1a", 0.3361, 0.4635, 0.6383], ["H", "1a", 0.3634, 0.8496, 0.2089], ["H", "1a", 0.4334, 0.4957, 0.2704], ["H", "1a", 0.5002, 0.2944, 0.0985], ["H", "1a", 0.5511, 0.1915, 0.4528], ["H", "1a", 0.6028, 0.9734, 0.9609], ["H", "1a", 0.7712, 0.0652, 0.7448], ["H", "1a", 0.8432, 0.8789, 0.2852], ["H", "1a", 0.9028, 0.6623, 0.1257], ["H", "1a", 0.9696, 0.2873, 0.1881], ["O", "1a", 0.1835, 0.9643, 0.867], ["O", "1a", 0.2123, 0.2177, 0.5383], ["O", "1a", 0.3999, 0.6288, 0.713], ["O", "1a", 0.7784, 0.5816, 0.7253]], "relaxed_in": "r²SCAN+rVV10", "starting_structure": "a measured one from the Crystallography Open Database"}, "values": {"sites": {"C1": {"Vzz_1e21_V_per_m2": 3.79, "asymmetry": 0.21}, "C2": {"Vzz_1e21_V_per_m2": -0.47, "asymmetry": 0.62}, "C3": {"Vzz_1e21_V_per_m2": -0.56, "asymmetry": 0.7}, "C4": {"Vzz_1e21_V_per_m2": -0.55, "asymmetry": 0.72}, "C5": {"Vzz_1e21_V_per_m2": -0.52, "asymmetry": 0.72}, "C6": {"Vzz_1e21_V_per_m2": 4.11, "asymmetry": 0.07}, "C7": {"Vzz_1e21_V_per_m2": 3.94, "asymmetry": 0.78}, "C8": {"Vzz_1e21_V_per_m2": -0.81, "asymmetry": 0.99}, "H1": {"Vzz_1e21_V_per_m2": 2.71, "asymmetry": 0.03, "isotope": "2H", "quadrupole_coupling_size_MHz": 0.187, "highest_NQR_line_MHz": 0.142}, "H2": {"Vzz_1e21_V_per_m2": 3.62, "asymmetry": 0.13, "isotope": "2H", "quadrupole_coupling_size_MHz": 0.25, "highest_NQR_line_MHz": 0.196}, "H3": {"Vzz_1e21_V_per_m2": 2.85, "asymmetry": 0.18, "isotope": "2H", "quadrupole_coupling_size_MHz": 0.197, "highest_NQR_line_MHz": 0.157}, "H4": {"Vzz_1e21_V_per_m2": 2.72, "asymmetry": 0.03, "isotope": "2H", "quadrupole_coupling_size_MHz": 0.188, "highest_NQR_line_MHz": 0.142}, "H5": {"Vzz_1e21_V_per_m2": 1.84, "asymmetry": 0.1, "isotope": "2H", "quadrupole_coupling_size_MHz": 0.127, "highest_NQR_line_MHz": 0.099}, "H6": {"Vzz_1e21_V_per_m2": 2.76, "asymmetry": 0.03, "isotope": "2H", "quadrupole_coupling_size_MHz": 0.191, "highest_NQR_line_MHz": 0.145}, "H7": {"Vzz_1e21_V_per_m2": 2.76, "asymmetry": 0.02, "isotope": "2H", "quadrupole_coupling_size_MHz": 0.191, "highest_NQR_line_MHz": 0.144}, "H8": {"Vzz_1e21_V_per_m2": 2.74, "asymmetry": 0.03, "isotope": "2H", "quadrupole_coupling_size_MHz": 0.189, "highest_NQR_line_MHz": 0.143}, "H9": {"Vzz_1e21_V_per_m2": 2.59, "asymmetry": 0.06, "isotope": "2H", "quadrupole_coupling_size_MHz": 0.179, "highest_NQR_line_MHz": 0.137}, "H10": {"Vzz_1e21_V_per_m2": 2.72, "asymmetry": 0.04, "isotope": "2H", "quadrupole_coupling_size_MHz": 0.188, "highest_NQR_line_MHz": 0.143}, "H11": {"Vzz_1e21_V_per_m2": 2.66, "asymmetry": 0.04, "isotope": "2H", "quadrupole_coupling_size_MHz": 0.184, "highest_NQR_line_MHz": 0.14}, "H12": {"Vzz_1e21_V_per_m2": 2.73, "asymmetry": 0.03, "isotope": "2H", "quadrupole_coupling_size_MHz": 0.189, "highest_NQR_line_MHz": 0.143}, "H13": {"Vzz_1e21_V_per_m2": 2.74, "asymmetry": 0.03, "isotope": "2H", "quadrupole_coupling_size_MHz": 0.189, "highest_NQR_line_MHz": 0.143}, "H14": {"Vzz_1e21_V_per_m2": 2.73, "asymmetry": 0.03, "isotope": "2H", "quadrupole_coupling_size_MHz": 0.189, "highest_NQR_line_MHz": 0.143}, "O1": {"Vzz_1e21_V_per_m2": -15.5, "asymmetry": 0.89, "Vzz_axis": "at 86° to the line to its nearest atom, an H", "isotope": "17O", "quadrupole_coupling_size_MHz": 9.6, "highest_NQR_line_MHz": 2.59}, "O2": {"Vzz_1e21_V_per_m2": -14.2, "asymmetry": 0.99, "isotope": "17O", "quadrupole_coupling_size_MHz": 8.81, "highest_NQR_line_MHz": 2.33}, "O3": {"Vzz_1e21_V_per_m2": 12.0, "asymmetry": 0.08, "Vzz_axis": "at 47° to the line to its nearest atom, an H", "isotope": "17O", "quadrupole_coupling_size_MHz": 7.43, "highest_NQR_line_MHz": 2.23}, "O4": {"Vzz_1e21_V_per_m2": -14.2, "asymmetry": 0.13, "Vzz_axis": "at 89° to its shortest bond (to C)", "isotope": "17O", "quadrupole_coupling_size_MHz": 8.79, "highest_NQR_line_MHz": 2.63}}}, "ground_state": {"method": "r²SCAN+rVV10", "program": "dft", "energy_above_hull_meV_per_atom": 111, "magnetic_order": "none"}, "notes_on_the_results": {"notes": ["By Löwdin's projections, O1's p orbital along the axis of Vzz holds 1.89 electrons, and the two across it 1.50 each on average; O2's p orbital along the axis of Vzz holds 1.88 electrons, and the two across it 1.50 each on average; O4's p orbital along the axis of Vzz holds 1.81 electrons, and the two across it 1.49 each on average. These counts move charge from anions to cations, so they compare only between sites with like neighbours, and to about 0.03 electron. In our tests such counts followed large changes of a gradient, but not always those of about 10%.", "Where the asymmetry is near 1, Vzz's sign and axis say little.", "The remaining notes are on the crystal's structure and ground state.", "Its volume ends 7% smaller than in the measured structure from which it began. The calculation leaves out thermal and zero-point expansion."]}, "run_times": {"this_property": ["r²SCAN+rVV10 single point with electric field gradients (26 atoms, 210 k-points): 10 s on 16 vCPUs (AMD EPYC).", "r²SCAN+rVV10 single point (26 atoms, 210 k-points): 14 s on 16 vCPUs (AMD EPYC).", "Together these used 6.4 vCPU-minutes."]}}